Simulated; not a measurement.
{"subject": "A step of wet etching: the Si–H bond of SiH(GeH₃)₂–H, attacked in water by H₂O₂ with F⁻, as an oxidant, with 3 further water molecules", "context": "The cluster is a free molecule that stands for one site of SiGe, with no lattice to hold it. The etchant is met in buffered HF with H₂O₂. Clusters and etchants are crossed systematically, so this needn't be a workable etch, and one step's rate isn't a film's etch rate.", "cluster_smiles": "[GeH3][SiH:1]([GeH3])[H:2]", "etchant_smiles": "[OH:3][OH:4].[F-]", "numbered_atoms": "1 is the centre, 2 leaves it, and 3 or an atom like it attacks, and parts from 4. Protons on N, O, S and halogens are free to move, so the names are of the starting forms.", "total_charge": -1, "method": {"search": "A learned potential (OrbMol-v2), with a correction for the solvent that we fitted to DFT, searched at random for the complexes, intermediates and saddles, with protons passing directly or by way of the other molecules. It kept only paths on which the named etchant breaks the named bond, though a water may bind the centre too, and which leave the cluster's other bonds whole. So an attack by another of the molecules, on another bond or on a capping group may be faster. Most of that search ran on a quicker network that we taught to copy the potential, which then refined the lowest. All structures are closed shells, so no path by way of radicals, or of the solid's own electrons and holes, was searched.", "structures_and_vibrations": "B3LYP-D4 in PySCF, in a C-PCM continuum of water with SMD's radii (but at least 2 Å for metals), then converged the lowest candidates, followed each saddle downhill to both its ends by relaxations in short steps, and gave the vibrations, by differences of its forces. Its basis is def2-SVP on H to F, and def2-TZVP on heavier atoms without the main groups' f functions, with diffuse functions on N, chalcogens and halogens. Every structure, vibration and energy here is from DFT or beyond. ", "energies": "Final energies are single points by PySCF, in the def2-TZVPD basis with density fitting, in SMD's continuum of water at 25 °C, with SMD18's radii for Br and I and at least 2 Å for each metal. Elements past Kr have def2's scalar-relativistic core potentials, and there is no other relativity, no spin–orbit coupling and no counterpoise correction. The second continuum is C-PCM, with 1.2 times the van der Waals radii (1.32 Å for H, and at least 2.4 Å for metals) and no surface tensions. The values in a vacuum are on the same structures. There most ions with two or more negative charges don't bind their last electrons, which only the basis holds in. CCSD(T) is a composite estimate of its basis limit in a vacuum, with ωB97M-V's solvation energy added: Hartree–Fock in quadruple zeta, MP2's correlation extrapolated from triple and quadruple zeta (both by PySCF), and Psi4's DLPNO-CCSD(T) less its local MP2 in triple zeta, with its normal cut-offs, but for a tight one on pairs and looser ones on triples. The bases are jun-cc-pV(n+d)Z for H, B to F and Al to Cl, cc-pwCVnZ for the d block, and aug-cc-pwCVnZ less its highest diffuse shell for the heavier p block, with core potentials from Cu on. The d block's outer cores and the heavier p block's d shells are correlated, and other cores are frozen. On 14 small reactions of ours, the local approximation was 0.014 eV (0.6% of their mean size) from canonical CCSD(T) on average, and at most 0.04 eV (3%), and bound every complex a little too weakly.", "charges_and_bond_orders": "Charges, Wiberg's bond orders (both in intrinsic atomic orbitals) and frontier levels are ωB97M-V's in SMD. Atoms are numbered by their lines in that point's own structure, and angles are in degrees.", "free_energies": "A free energy adds to each method's energy the zero-point and thermal terms of a rigid rotor and harmonic oscillator, with Grimme's free-rotor entropy for soft modes, at 1 mol/L. Each state is the lowest arrangement that was found for it, with no symmetry number or entropy of conformers, so values are for one bond. Changes of conformer and of hydrogen bonds, the moves of protons away from an intermediate's centre or within the reactants' and products' complexes, and a metal's uptake of water are all taken to be fast.", "barriers_and_rates": "The barrier is the largest rise in free energy along the path, from the separate reactants, their complex, or any intermediate that is reached before that rise's top. B3LYP-D4, with estimated thermal terms, judges which minima off the path are so reached. But where such a minimum seemed deep enough to raise the barrier, and its way in lay within about 30 kJ/mol of that top, ωB97M-V at 25 °C settles it for all methods. Every method's barrier is along the path that is lowest by ωB97M-V, which needn't be its own lowest. Rates are Eyring's, with no tunnelling or recrossing. The continuum is that of pure water at 25 °C at every temperature, which is a rough stand-in for a hot or concentrated bath, and its own entropy is counted in the energy. Bringing molecules together costs a gas's entropy here, so a barrier from the separate reactants probably grows too fast with temperature, by roughly 15 kJ/mol in 100 K, and these rates give no reliable activation energy."}, "known_errors": "These calculations missed their check against measurements, in every method. On 31 measured rates of molecules in water, ωB97M-V's barriers are 13 kJ/mol (17%) off on average, which is over a hundredfold in rate. It orders 49 of 53 clearly different pairs of molecules' rates rightly, but its differences are about as far off as the measured ones are large. Against 19 etch rates of Si, Ge and their compounds, each taken as one site's barrier, it's 27 kJ/mol (30%) off, and orders only 16 of 21 clear pairs rightly, so it doesn't predict selectivities. Its 22 activation energies are 30 kJ/mol (51%) too low on average. No molecule tested an oxidation, fluoride's attack on Si, or any bond of Si or Ge but Si–O, and nothing tested HfO₂, ZrO₂, a low-k film or any III–V compound but AlN. For Si–Si and Si–H bonds, ωB97M-V's barriers are 4 kJ/mol (5%) off on average against five etch rates of silicon, in baths with no oxidant. In our oxidations by peroxides, ωB97M-V is on average 14 kJ/mol (about 12% of the barrier) above CCSD(T) at 100 highest saddles whose O–O is over 1.7 Å, by up to 49, but on average level with it at 292 shorter ones. So a barrier with a long O–O is probably too high, and its choice between two mechanisms with unlike O–O lengths is unreliable. The products' complex is the lowest oxidised form that was found, which may lie further steps beyond the last saddle. In our own tests, three new searches in place of the one, with an earlier and less thorough way of following them up, moved 102 barriers by 4 kJ/mol (6%) on average, 13 of them by over 10, and by at most 26. Converging and vibrating the structures again in a triple-zeta basis on every atom moved 21 smaller cases' barriers by 1.2 kJ/mol (1.4%) on average, and by at most 4. The forces leave out the grid's response. Adding it, on a finer grid, moved 34 structures' free energies by 0.3 kJ/mol on average (0.4% of a typical barrier), and by at most 3.", "separate_reactants": {"about": "The zero of every level is the cluster alone at 1 mol/L, and the etchant together with its waters at 1 mol/L, each in the continuum. That leaves out the coming together of F⁻ and H₂O₂ from a dilute bath, whose free energy is −6 kJ/mol by ωB97M-V at 1 mol/L, from three waters round each. The etchant's waters are arranged as in a further search, for forms with fewer hydrogen bonds, whose softer vibrations lower the free energy. ", "cluster": {"centre": "Si2", "centre's_charge": 0.28, "centre's_neighbours": [{"atoms": "Si2–H7", "group": "H, which leaves", "length_ang": 1.488, "bond_order": 0.96, "charge": -0.12}, {"atoms": "Si2–Ge1", "group": "GeH₃", "length_ang": 2.391, "bond_order": 1.0, "charge": 0.23, "angle_from_the_leaving_atom": 110}, {"atoms": "Si2–Ge3", "group": "GeH₃", "length_ang": 2.39, "bond_order": 1.0, "charge": 0.23, "angle_from_the_leaving_atom": 110}, {"atoms": "Si2–H8", "group": "H", "length_ang": 1.488, "bond_order": 0.96, "charge": -0.12, "angle_from_the_leaving_atom": 108}], "highest_filled_eV": -9.557, "lowest_empty_eV": 1.316}, "etchant_with_its_waters": {"molecules": "H₂O₂ + F⁻ + 3 H₂O", "highest_filled_eV": -10.671, "imaginary_modes_counted_as_real_per_cm": ["10i"]}}, "mechanism": "oxidation in several steps", "lowest_path_found": [{"point": "the reactants' complex", "molecules": "Ge₂SiH₈ + H₂O₂ + F⁻ + 3 H₂O", "free_energy_at_25_C_kJ_per_mol": {"ωB97M-V": 38.3, "PBE0-D3(BJ)": 35.0, "r²SCAN-D4": 34.5, "LC-ωPBE-D3(BJ)": 39.2, "ωB97M-V in C-PCM": 42.8}, "energy_without_thermal_terms_by_ωB97M-V_kJ_per_mol": -31.0, "centre": "Si2", "centre's_charge": 0.28, "centre's_neighbours": [{"atoms": "Si2–H4", "group": "H, which leaves", "length_ang": 1.485, "bond_order": 0.96, "charge": -0.12}, {"atoms": "Si2–Ge1", "group": "GeH₃", "length_ang": 2.389, "bond_order": 1.0, "charge": 0.23, "angle_from_the_leaving_atom": 110}, {"atoms": "Si2–Ge3", "group": "GeH₃", "length_ang": 2.39, "bond_order": 1.0, "charge": 0.23, "angle_from_the_leaving_atom": 111}, {"atoms": "Si2–H14", "group": "H", "length_ang": 1.489, "bond_order": 0.96, "charge": -0.11, "angle_from_the_leaving_atom": 108}], "imaginary_modes_counted_as_real_per_cm": ["19i"]}, {"point": "saddle 1", "what": "Between the two ends of its descents, Si2–O5 forms, H18 moves from O5 to O10 and H24 moves from O10 to F7.", "unstable_mode_per_cm": "121i", "that_mode_mostly_changes": ["Si2–O5", "O5–H18", "O10–H24"], "free_energy_at_25_C_kJ_per_mol": {"ωB97M-V": 97.2, "PBE0-D3(BJ)": 93.3, "r²SCAN-D4": 82.2, "LC-ωPBE-D3(BJ)": 104.3}, "energy_without_thermal_terms_by_ωB97M-V_kJ_per_mol": 25.8, "centre": "Si2", "centre's_charge": 0.38, "centre's_neighbours": [{"atoms": "Si2–H4", "group": "H, which leaves", "length_ang": 1.485, "bond_order": 0.94, "charge": -0.14}, {"atoms": "Si2–Ge1", "group": "GeH₃", "length_ang": 2.388, "bond_order": 0.98, "charge": 0.22, "angle_from_the_leaving_atom": 118}, {"atoms": "Si2–Ge3", "group": "GeH₃", "length_ang": 2.392, "bond_order": 0.97, "charge": 0.2, "angle_from_the_leaving_atom": 120}, {"atoms": "Si2–O5", "group": "O(O)", "length_ang": 2.26, "bond_order": 0.18, "charge": -0.51, "hydrogen_bonds_accepted": 2, "angle_from_the_leaving_atom": 80}, {"atoms": "Si2–H14", "group": "H", "length_ang": 1.532, "bond_order": 0.84, "charge": -0.23, "angle_from_the_leaving_atom": 99}], "other_changing_bonds": [{"atoms": "O5–H18", "length_ang": 1.438, "bond_order": 0.25}, {"atoms": "F7–H24", "length_ang": 1.082, "bond_order": 0.47}, {"atoms": "O10–H18", "length_ang": 1.061, "bond_order": 0.6}, {"atoms": "O10–H24", "length_ang": 1.284, "bond_order": 0.36}]}, {"point": "intermediate 1", "what": "an adduct", "molecules": "Ge₂SiH₉O₂⁻ + HF + 3 H₂O", "free_energy_at_25_C_kJ_per_mol": {"ωB97M-V": 88.9, "PBE0-D3(BJ)": 85.2, "r²SCAN-D4": 75.4, "LC-ωPBE-D3(BJ)": 102.1, "ωB97M-V in C-PCM": 74.6}, "energy_without_thermal_terms_by_ωB97M-V_kJ_per_mol": 16.5, "centre": "Si2", "centre's_charge": 0.56, "centre's_neighbours": [{"atoms": "Si2–H4", "group": "H, which leaves", "length_ang": 1.49, "bond_order": 0.9, "charge": -0.17}, {"atoms": "Si2–Ge1", "group": "GeH₃", "length_ang": 2.396, "bond_order": 0.95, "charge": 0.17, "angle_from_the_leaving_atom": 118}, {"atoms": "Si2–Ge3", "group": "GeH₃", "length_ang": 2.54, "bond_order": 0.75, "charge": 0.01, "angle_from_the_leaving_atom": 91}, {"atoms": "Si2–O5", "group": "O(O)", "length_ang": 1.915, "bond_order": 0.35, "charge": -0.51, "hydrogen_bonds_accepted": 2, "angle_from_the_leaving_atom": 90}, {"atoms": "Si2–H14", "group": "H", "length_ang": 1.495, "bond_order": 0.88, "charge": -0.17, "angle_from_the_leaving_atom": 122}]}, {"point": "saddle 2", "what": "Between the two ends of its descents, H4–O6 forms, Si2–H4 breaks, O5–O6 breaks and H18 moves from F7 to O5.", "unstable_mode_per_cm": "689i", "that_mode_mostly_changes": ["H4–O6", "F7–H18", "O5–O6", "O5–H18"], "free_energy_at_25_C_kJ_per_mol": {"ωB97M-V": 148.9, "PBE0-D3(BJ)": 127.9, "r²SCAN-D4": 92.1, "LC-ωPBE-D3(BJ)": 174.1, "ωB97M-V in C-PCM": 135.1}, "energy_without_thermal_terms_by_ωB97M-V_kJ_per_mol": 82.6, "centre": "Si2", "centre's_charge": 0.61, "centre's_neighbours": [{"atoms": "Si2–H4", "group": "H, which leaves", "length_ang": 1.561, "bond_order": 0.65, "charge": -0.11}, {"atoms": "Si2–Ge1", "group": "GeH₃", "length_ang": 2.477, "bond_order": 0.82, "charge": 0.09, "angle_from_the_leaving_atom": 89}, {"atoms": "Si2–Ge3", "group": "GeH₃", "length_ang": 2.399, "bond_order": 0.94, "charge": 0.16, "angle_from_the_leaving_atom": 122}, {"atoms": "Si2–O6", "group": "O(O)", "length_ang": 1.805, "bond_order": 0.46, "charge": -0.55, "hydrogen_bonds_accepted": 1, "angle_from_the_leaving_atom": 62}, {"atoms": "Si2–H14", "group": "H", "length_ang": 1.493, "bond_order": 0.9, "charge": -0.17, "angle_from_the_leaving_atom": 124}], "other_changing_bonds": [{"atoms": "H4–O6", "length_ang": 1.752, "bond_order": 0.19}, {"atoms": "O5–O6", "length_ang": 1.687, "bond_order": 0.71}, {"atoms": "O5–H18", "length_ang": 1.13, "bond_order": 0.5}, {"atoms": "F7–H18", "length_ang": 1.23, "bond_order": 0.34}]}, {"point": "the products' complex", "molecules": "Ge₂SiH₈O + F⁻ + 4 H₂O", "free_energy_at_25_C_kJ_per_mol": {"ωB97M-V": -372.9, "PBE0-D3(BJ)": -371.4, "r²SCAN-D4": -376.6, "LC-ωPBE-D3(BJ)": -370.1, "ωB97M-V in C-PCM": -374.8}, "energy_without_thermal_terms_by_ωB97M-V_kJ_per_mol": -457.7, "centre": "Si2", "centre's_charge": 0.77, "centre's_neighbours": [{"atoms": "Si2–H4", "group": "H(O), which leaves", "length_ang": 2.322, "bond_order": 0, "charge": 0.38}, {"atoms": "Si2–Ge1", "group": "GeH₃", "length_ang": 2.398, "bond_order": 0.94, "charge": 0.17}, {"atoms": "Si2–Ge3", "group": "GeH₃", "length_ang": 2.396, "bond_order": 0.95, "charge": 0.18}, {"atoms": "Si2–O6", "group": "OH", "length_ang": 1.657, "bond_order": 0.77, "charge": -0.92, "hydrogen_bonds_accepted": 1}, {"atoms": "Si2–H14", "group": "H", "length_ang": 1.489, "bond_order": 0.91, "charge": -0.15}]}], "barrier": {"at_25_C_kJ_per_mol": {"ωB97M-V": 148.9, "PBE0-D3(BJ)": 127.9, "r²SCAN-D4": 92.1, "LC-ωPBE-D3(BJ)": 174.1, "ωB97M-V in C-PCM": 135.1}, "range_over_the_methods_kJ_per_mol": 82.0, "that_range_as_percent_of_ωB97M-V's_barrier": 55, "by_ωB97M-V_it_runs": "from the separate reactants to saddle 2", "its_parts_by_ωB97M-V_kJ_per_mol": {"energy_in_a_vacuum": 11.9, "the_continuum": 70.7, "zero_point_energy": 0.4, "thermal_enthalpy": -6.6, "minus_T_times_entropy": 72.5}, "the_same_rise_by_the_structures'_B3LYP-D4_kJ_per_mol": 131.7}, "rates": [{"celsius": 25, "barrier_by_ωB97M-V_kJ_per_mol": 148.9, "log10_of_the_rate_per_second_with_1_mol_per_L_of_etchant_with_its_parts_together": {"ωB97M-V": -13.3, "PBE0-D3(BJ)": -9.6, "r²SCAN-D4": -3.3, "LC-ωPBE-D3(BJ)": -17.7, "ωB97M-V in C-PCM": -10.9}}, {"celsius": 80, "barrier_by_ωB97M-V_kJ_per_mol": 161.6, "log10_of_the_rate_per_second_with_1_mol_per_L_of_etchant_with_its_parts_together": {"ωB97M-V": -11.0, "PBE0-D3(BJ)": -7.9, "r²SCAN-D4": -2.6, "LC-ωPBE-D3(BJ)": -14.8, "ωB97M-V in C-PCM": -9.0}}], "net_reaction": {"about": "That bond's reaction with the neutral reagent, between separate molecules in the continuum with no explicit water, each at 1 mol/L but for water, which is pure. The path's own products may differ from these, as by taking up water. Against eight measured equilibria, ωB97M-V's net reactions are 28 kJ/mol (109%) too favourable for the four in which HF replaces a borate's OH, and 6 (47%) off on average for the rest.", "smiles": "OO + [GeH3][SiH2][GeH3] >> O + O[SiH]([GeH3])[GeH3]", "free_energy_at_25_C_kJ_per_mol": {"ωB97M-V": -401.6, "PBE0-D3(BJ)": -395.4, "r²SCAN-D4": -398.2, "LC-ωPBE-D3(BJ)": -402.0, "CCSD(T)": -413.0, "ωB97M-V in C-PCM": -399.1}, "energy_without_thermal_terms_by_ωB97M-V_kJ_per_mol": -418.6}, "other_saddles_or_held_points": {"about": "These are the structures' own B3LYP-D4 energies, with no thermal terms, above the reactants' complex. None is on the paths above.", "list": [{"between": ["the reactants' complex", "an adduct"], "is_a_saddle": true, "energy_kJ_per_mol": 28.6, "changing_bonds_ang": ["Si–F 2.10"]}, {"between": ["the products' complex", "an adduct"], "is_a_saddle": true, "energy_kJ_per_mol": 112.8, "changing_bonds_ang": ["Si–H 1.58", "H–O 1.49", "O–O 1.75"]}]}, "starts_in_the_search": 7617, "series": ["Si–H, with H or GeH₃ on the centre, in which what changes is the number of GeH₃ groups on the centre", "MH–H with two M′H₃ groups, in which what changes is the elements M and M′", "SiH(GeH₃)₂–H with each etchant"], "structures_ang": {"the separate cluster": ["Ge -1.961 -0.333 0.190", "Si 0.163 0.576 0.803", "Ge 1.845 -0.081 -0.761", "H -2.370 0.162 -1.212", "H -1.897 -1.874 0.157", "H -3.062 0.081 1.189", "H 0.534 0.108 2.167", "H 0.075 2.062 0.844", "H 1.973 -1.617 -0.805", "H 3.225 0.506 -0.394", "H 1.476 0.410 -2.177"], "the reactants' complex": ["Ge 0.696 2.177 -1.740", "Si 0.913 1.699 0.591", "Ge -1.128 2.245 1.707", "H 1.261 0.269 0.792", "O -2.295 -1.774 1.614", "O -1.116 -1.335 2.324", "F 0.428 -2.075 -1.263", "O 2.694 -1.241 -2.223", "O 0.775 -2.826 1.163", "O -1.830 -0.925 -0.875", "H 1.980 1.824 -2.524", "H 0.415 3.680 -1.948", "H -0.474 1.385 -2.359", "H 2.017 2.522 1.156", "H -1.387 3.762 1.581", "H -2.321 1.507 1.070", "H -1.080 1.894 3.209", "H -2.162 -1.389 0.699", "H -0.400 -1.927 1.950", "H 1.810 -1.527 -1.863", "H 2.597 -0.293 -2.393", "H 0.596 -3.777 1.206", "H 0.659 -2.575 0.196", "H -1.718 0.030 -0.996", "H -0.931 -1.328 -1.072"], "saddle 1": ["Ge 1.840 2.394 -0.673", "Si 2.129 0.351 0.529", "Ge 2.085 -1.685 -0.724", "H 1.796 0.341 1.976", "O -0.113 0.089 0.419", "O -0.769 1.108 1.230", "F -3.591 -0.094 -1.197", "O -1.027 -2.175 1.472", "O -3.147 -0.330 1.509", "O -1.324 0.285 -1.756", "H 2.832 2.441 -1.863", "H 0.431 2.642 -1.256", "H 2.180 3.623 0.208", "H 3.654 0.442 0.648", "H 3.163 -1.625 -1.835", "H 2.459 -2.891 0.174", "H 0.749 -2.037 -1.410", "H -0.773 0.208 -0.854", "H -1.654 0.699 1.395", "H -0.590 -1.359 1.087", "H -0.604 -2.306 2.334", "H -3.409 -0.291 0.564", "H -2.567 -1.122 1.571", "H -2.563 0.100 -1.473", "H -1.189 1.192 -2.074"], "intermediate 1": ["Ge 1.446 0.132 2.173", "Si 1.486 0.401 -0.207", "Ge 4.024 0.476 -0.266", "H 1.398 1.785 -0.753", "O -0.412 0.213 -0.378", "O -1.119 1.323 0.245", "F -3.982 -0.209 -1.992", "O -1.458 -2.018 0.816", "O -3.453 -0.053 0.746", "O -1.670 -0.082 -2.635", "H 2.110 1.338 2.885", "H 0.050 -0.054 2.820", "H 2.285 -1.107 2.579", "H 1.477 -0.796 -1.103", "H 4.793 -0.812 0.196", "H 4.631 0.710 -1.696", "H 4.743 1.594 0.568", "H -1.126 0.047 -1.789", "H -1.986 0.898 0.477", "H -0.986 -1.257 0.391", "H -1.057 -2.091 1.696", "H -3.777 -0.124 -0.175", "H -2.923 -0.871 0.876", "H -2.995 -0.140 -2.288", "H -1.499 0.698 -3.186"], "saddle 2": ["Ge -0.857 3.365 2.198", "Si -0.469 1.045 1.422", "Ge -2.477 0.796 0.134", "H 0.876 1.508 0.780", "O 0.058 -1.819 0.620", "O 0.559 -0.209 0.628", "F 2.140 -2.919 0.458", "O 3.174 -2.158 -1.833", "O -0.829 -1.913 -1.910", "O 1.260 -0.165 -2.096", "H -2.136 3.548 3.072", "H 0.302 3.940 3.069", "H -1.016 4.399 1.044", "H -0.568 0.395 2.763", "H -2.279 1.343 -1.301", "H -2.953 -0.669 -0.018", "H -3.655 1.590 0.749", "H 1.056 -2.346 0.548", "H -0.353 -1.874 -0.293", "H 2.843 -2.470 -0.949", "H 4.073 -1.837 -1.669", "H -0.141 -1.253 -2.177", "H -1.677 -1.455 -2.013", "H 1.069 -0.022 -1.143", "H 1.998 -0.820 -2.085"], "the products' complex": ["Ge 2.380 -0.627 1.288", "Si 0.218 0.113 2.014", "Ge -1.155 -1.802 2.447", "H -1.163 0.763 0.264", "O 1.670 0.012 -2.413", "O -0.499 1.147 0.935", "F -2.085 0.218 -0.765", "O 0.765 2.418 -1.232", "O -1.641 2.020 -2.594", "O -0.439 -1.635 -1.570", "H 3.171 -1.167 2.503", "H 2.291 -1.768 0.255", "H 3.208 0.518 0.663", "H 0.409 0.873 3.281", "H -1.205 -2.742 1.223", "H -0.580 -2.611 3.631", "H -2.608 -1.410 2.799", "H 0.961 -0.600 -2.111", "H -2.316 2.710 -2.515", "H 0.456 2.046 -0.377", "H 1.428 0.873 -2.005", "H -1.885 1.333 -1.913", "H -0.058 2.426 -1.774", "H -0.221 -2.149 -0.777", "H -1.100 -0.958 -1.257"]}, "run_times": ["search by a learned potential (OrbMol-v2) plus a model of solvation (25 atoms): 888 s on 32 vCPUs (AMD EPYC).", "convergence of saddles, with the descents to their ends, by B3LYP-D4 in C-PCM water, in PySCF, 4 runs (25 atoms): 563 to 1,160 s each on 8 vCPUs (AMD EPYC, Intel Xeon).", "relaxation of the lowest candidates by B3LYP-D4 in C-PCM water, in PySCF, 3 runs (25 atoms): 406 to 731 s each on 8 vCPUs (AMD EPYC, Intel Xeon).", "vibrations by B3LYP-D4 in C-PCM water, in PySCF, 5 runs (25 atoms): 561 to 1,113 s each on 16 vCPUs (AMD EPYC).", "def2-TZVPD single points in PySCF, in four functionals in SMD water, and in ωB97M-V also in C-PCM and a vacuum, 11 runs (3 to 25 atoms): 18 to 1,120 s each on 4 vCPUs (AMD EPYC, Intel Xeon).", "search by a learned potential (OrbMol-v2) plus a model of solvation, 3 runs (11 to 14 atoms): 15 to 355 s each on 16 vCPUs (AMD EPYC, Intel Xeon).", "relaxation of the lowest candidates by B3LYP-D4 in C-PCM water, in PySCF, 5 runs (3 to 14 atoms): 17 to 152 s each on 4 vCPUs (AMD EPYC).", "vibrations by B3LYP-D4 in C-PCM water, in PySCF, 5 runs (3 to 14 atoms): 7 to 295 s each on 4 vCPUs (AMD EPYC).", "search by a learned potential (OrbMol-v2) plus a model of solvation, 2 runs (3 to 4 atoms): 10 to 60 s each on 4 vCPUs (AMD EPYC)."]}